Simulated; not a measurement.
{"formula": "SrBiS2F", "space_group": "P4/nmm", "property": "dielectric response", "method": {"name": "r²SCAN perturbation theory for the field, and r²SCAN+rVV10 finite displacements for the vibrations, at 0 K", "program": "dft", "known_error": "In our tests of r²SCAN on salts of Pb or Bi, without spin–orbit coupling, the electronic permittivity was typically 26% too low where it was over 10 (6 crystals)."}, "notes": ["The indices and the reflectance, at normal incidence, hold well below the gap and above the vibrations, and the polarisability is by Clausius and Mossotti's relation. A single permittivity is a mean over directions, and the single index and the reflectance follow from the mean electronic permittivity. The principal indices are listed lowest first, and the birefringence is their spread.", "Tensors have x along a and y in the plane of a and b, and a Born tensor is that of the atom at its site's listed position, with a row for each direction of the field. An element's sites are numbered in the structure's order.", "The listed frequencies are harmonic, at Γ and transverse, with each degenerate set given once, and a negative one is imaginary. Stability away from Γ wasn't calculated.", "The remaining notes are on the crystal's structure and ground state.", "The ground state's two gaps alone don't show whether spin–orbit coupling has inverted the bands.", "Without spin–orbit coupling, the gap in r²SCAN+rVV10 of a compound of Pb, Bi or Po can be far wider than the real one, as it is in PbTe and Bi₂Te₃.", "With spin–orbit coupling a gap in r²SCAN+rVV10 is usually too narrow, unless the bands are inverted, so it needn't be nearer the real one than the gap without."], "caution": "Some of these results are doubtful; see the notes after them.", "structure": {"origin_choice": 2, "cell": {"a": 4.03, "c": 13.905}, "sites": [["Sr", "2c", 0.25, 0.25, 0.1031], ["Bi", "2c", 0.25, 0.25, 0.6315], ["S", "2c", 0.25, 0.25, 0.3892], ["S", "2c", 0.25, 0.25, 0.81], ["F", "2a", 0.75, 0.25, 0]], "relaxed_in": "r²SCAN+rVV10", "starting_structure": "a measured one from the Crystallography Open Database"}, "values": {"static_permittivity": null, "electronic_permittivity": 10.5, "ionic_permittivity": null, "refractive_index": 3.24, "principal_refractive_indices": [2.218, 3.649, 3.649], "birefringence": 1.431, "reflectance_below_the_gap": 0.279, "electronic_polarisability_Å3_per_formula_unit": 20.5, "static_permittivity_tensor": null, "electronic_permittivity_tensor": [[13.3, 0, 0], [0, 13.3, 0], [0, 0, 4.92]], "born_charges_e": [{"site": "Sr", "mean": 2.88, "tensor": [[2.49, 0, 0], [0, 2.49, 0], [0, 0, 3.67]]}, {"site": "Bi", "mean": 5.39, "tensor": [[6.75, 0, 0], [0, 6.75, 0], [0, 0, 2.68]]}, {"site": "S1", "mean": -4.82, "tensor": [[-6.65, 0, 0], [0, -6.65, 0], [0, 0, -1.17]]}, {"site": "S2", "mean": -1.71, "tensor": [[-1.31, 0, 0], [0, -1.31, 0], [0, 0, -2.51]]}, {"site": "F", "mean": -1.74, "tensor": [[-1.27, 0, 0], [0, -1.27, 0], [0, 0, -2.68]]}], "infrared_active_frequencies_cm-1": [-70, 47, 75, 142, 176, 235, 283, 381], "permittivity_that_each_adds": null, "other_optical_frequencies_cm-1": [-64, 35, 67, 97, 128, 173, 182, 246, 308, 369], "highest_polar_longitudinal_frequency_cm-1": 389}, "ground_state": {"method": "r²SCAN+rVV10", "program": "dft", "energy_above_hull_meV_per_atom": 0, "magnetic_order": "none"}, "notes_on_the_results": {"notes": ["The static permittivity is too unsure to count as a result. A vibration at Γ is imaginary, at 70i cm⁻¹, so in r²SCAN+rVV10 the crystal would distort, unless zero-point motion or heat holds it. The ions' response holds only at a minimum. Moving the atoms along the vibration at 70i cm⁻¹ would lower the space group to Aem2 or Pmn2_1, or further, depending on how its components are combined. From the electrons and the real vibrations alone, the static permittivity would be 17.4 in the plane of a and b and 15.4 along c, with a mean of 16.8.", "The lowest optical vibration's kinetic energy is 83% S and 16% Bi, and the highest one's 52% S and 38% F.", "By site, the lowest vibration's kinetic energy is 83% S1 and 16% Bi.", "Spin–orbit coupling more than halves the gap in r²SCAN+rVV10, so these values, which leave it out, may be far off.", "With so narrow a gap the electronic permittivity can be far off.", "The structure's symmetry forbids piezoelectricity."]}, "run_times": {"this_property": ["r²SCAN+rVV10 finite-difference Γ-point phonons with their ground state (10 atoms, 128 k-points): 6.9 min on 16 vCPUs (AMD EPYC).", "r²SCAN DFPT permittivity and Born charges with their ground state (10 atoms, 128 k-points, 672-point k-mesh for the field's response in a reduced basis): 2.8 min on 16 vCPUs (AMD EPYC).", "Together these used 2.6 vCPU-hours."]}}